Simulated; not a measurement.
{"formula": "C12H20N2OSi", "space_group": "P2_1", "property": "Bader charges", "method": {"name": "r²SCAN+rVV10, with Bader's analysis of the density", "program": "our DFT code", "known_error": "In our tests on over 100 crystals, our DFT code's and VASP's mean charges of an element differed by 0.01 e in the median, and by about 0.3 e at most, in perchlorates, where our DFT code's match a calculation with all the electrons."}, "notes": ["Sites are numbered by element in the order of the structure's list, and are given only where an element's atoms differ by 0.05 e or more.", "A Bader charge is not an oxidation state: in a salt it's usually smaller, and in an alloy it also counts how the atoms share the space.", "Our own script averages the atoms' charges, and gives any maximum of the density on a bond between two like atoms of a non-metal or metalloid to those atoms.", "The remaining notes are on the crystal's structure and ground state.", "In a crystal of molecules, the gap in r²SCAN+rVV10 was typically 35 to 45% narrower than by G₀W₀ in our tests."], "values": {"mean_charges_e": {"N": -0.38, "H": 0.02, "Si": 3.04, "C": -0.11, "O": -1.43}, "charges_of_unlike_sites_e": {"H1": 0.03, "H2": 0.01, "H3": 0.02, "H4": 0.05, "H5": 0.06, "H6": 0.01, "H7": 0.01, "H8": 0.01, "H9": 0.03, "H10": 0.02, "H11": 0.01, "H12": 0.03, "H13": 0.02, "H14": 0.05, "H15": 0.01, "H16": 0.02, "H17": 0.02, "H18": 0.01, "H19": 0.03, "H20": 0.03, "C1": -0.79, "C2": 0.02, "C3": -0.81, "C4": 0.26, "C5": -0.02, "C6": -0.01, "C7": 0.58, "C8": -0.02, "C9": -0.8, "C10": 0.01, "C11": 0.22, "C12": 0.02}, "mean_basin_volumes_Å3": {"N": 14.0, "H": 6.7, "Si": 4.1, "C": 9.2, "O": 15.4}}, "structure": {"cell": {"a": 6.046, "b": 7.828, "c": 12.505, "beta": 99.84}, "sites": [["N", "2a", 0.1388, 0.0005, 0.1067], ["N", "2a", 0.3167, 0.9251, 0.1415], ["H", "2a", 0.0572, 0.7623, 0.5228], ["H", "2a", 0.037, 0.8418, 0.8446], ["H", "2a", 0.1077, 0.9379, 0.4418], ["H", "2a", 0.0517, 0.2875, 0.7772], ["H", "2a", 0.0648, 0.2001, 0.9935], ["H", "2a", 0.0807, 0.0894, 0.7131], ["H", "2a", 0.0702, 0.4623, 0.4607], ["H", "2a", 0.2373, 0.3608, 0.3266], ["H", "2a", 0.2303, 0.1405, 0.2986], ["H", "2a", 0.2276, 0.4993, 0.0395], ["H", "2a", 0.1915, 0.6171, 0.7554], ["H", "2a", 0.2932, 0.5675, 0.1768], ["H", "2a", 0.3098, 0.1749, 0.8039], ["H", "2a", 0.3648, 0.4507, 0.9013], ["H", "2a", 0.3513, 0.9151, 0.8812], ["H", "2a", 0.4157, 0.0589, 0.5456], ["H", "2a", 0.3703, 0.6739, 0.3691], ["H", "2a", 0.3792, 0.855, 0.6851], ["H", "2a", 0.4729, 0.7453, 0.5022], ["H", "2a", 0.4695, 0.1939, -0.0141], ["Si", "2a", 0.2677, 0.3174, 0.6252], ["C", "2a", 0.0205, 0.3745, 0.5203], ["C", "2a", 0.1388, 0.3118, 0.1558], ["C", "2a", 0.1681, 0.208, 0.7408], ["C", "2a", 0.1756, 0.1754, 0.0706], ["C", "2a", 0.2712, 0.265, 0.268], ["C", "2a", 0.2838, 0.457, 0.1228], ["C", "2a", 0.3715, 0.6004, 0.7537], ["C", "2a", 0.4302, 0.1894, 0.0677], ["C", "2a", 0.4783, 0.1866, 0.5694], ["C", "2a", 0.4998, 0.3507, 0.1369], ["C", "2a", 0.4817, 0.5314, 0.867], ["C", "2a", 0.5209, 0.2761, 0.2526], ["O", "2a", 0.4034, 0.4963, 0.6663]], "relaxed_in": "r²SCAN+rVV10", "starting_structure": "a measured one from the Crystallography Open Database"}, "ground_state": {"method": "r²SCAN+rVV10", "program": "our DFT code", "energy_above_hull_meV_per_atom": 208, "magnetic_order": "none"}, "notes_on_the_results": {"notes": ["The remaining notes are on the crystal's structure and ground state.", "Its volume ends 6% smaller than in the measured structure from which it began. The calculation leaves out thermal and zero-point expansion."]}, "run_times": {"this_property": ["Our DFT code, r²SCAN+rVV10 single point with Bader charges (72 atoms, 72 k-points): 37 s on 16 vCPUs (AMD EPYC)."]}}